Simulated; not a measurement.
{"formula": "KC6O3NH2Cl2", "space_group": "P-1", "property": "relaxed structure and formation energy", "method": {"name": "r²SCAN+rVV10", "program": "dft", "known_error": "On molecular and organic crystals with hydrogen in our tests, none with a Hubbard U, it put 14 formation energies 0.1 eV per atom below their measured enthalpies, and made volumes 5% too small, on average. Its competing phases and elements may have used one too. Put on one zero, their energies agreed within 0.13 meV per atom in nine of ten, but about one magnetic run in fifty ended in another state."}, "notes": ["The hull is built from a list of measured and predicted phases of these elements, in the same method. Most of those were relaxed by a learned potential and then loosely by DFT, which in a few left the potential's cell as it was.", "An organic compound can lie far above the hull and still keep, since its bonds change only over high barriers.", "A label such as C1 counts that element's sites, in the structure's order.", "Our list of phases has no other structure of this formula, so none was compared.", "The gap in r²SCAN+rVV10 is typically 20 to 30% too narrow, by our tests."], "structure": {"cell": {"a": 4.321, "b": 6.66, "c": 14.718, "alpha": 88.63, "beta": 81.11, "gamma": 77.17}, "sites": [["K", "2i", 0.1753, 0.2, 0.4474], ["C", "2i", 0.1415, 0.9765, 0.7765], ["C", "2i", 0.1683, 0.0343, 0.8629], ["C", "2i", 0.2543, 0.0741, 0.693], ["C", "2i", 0.3163, 0.1984, 0.8734], ["C", "2i", 0.4188, 0.2339, 0.7097], ["C", "2i", 0.4423, 0.2959, 0.7987], ["O", "2i", 0.2116, 0.0173, 0.6156], ["O", "2i", 0.2809, 0.5346, 0.3474], ["O", "2i", 0.4221, 0.7211, 0.4452], ["N", "2i", 0.4245, 0.6689, 0.364], ["H", "2i", 0.0773, 0.9535, 0.9222], ["H", "2i", 0.4357, 0.5819, 0.1937], ["Cl", "2i", -0.0301, 0.7699, 0.7631], ["Cl", "2i", 0.3469, 0.272, 0.9832]], "relaxed_in": "r²SCAN+rVV10", "before_relaxation": {"source": "a measured one from the Crystallography Open Database", "space_group": "P-1", "cell": {"a": 4.258, "b": 7.045, "c": 14.84, "alpha": 84.84, "beta": 84.99, "gamma": 81.29}, "sites": [["K", "2i", 0.1747, 0.2001, 0.444], ["C", "2i", 0.1697, 0.9689, 0.7747], ["C", "2i", 0.1849, 0.0322, 0.8579], ["C", "2i", 0.2879, 0.0618, 0.6906], ["C", "2i", 0.3248, 0.1961, 0.8653], ["C", "2i", 0.4425, 0.2228, 0.7046], ["C", "2i", 0.4545, 0.2895, 0.7906], ["O", "2i", 0.2542, 0.0004, 0.6147], ["O", "2i", 0.2655, 0.5427, 0.3546], ["O", "2i", 0.3884, 0.7303, 0.4471], ["N", "2i", 0.401, 0.6772, 0.3692], ["H", "2i", 0.1023, 0.9665, 0.9096], ["H", "2i", 0.4488, 0.6028, 0.2038], ["Cl", "2i", 0.0004, 0.7627, 0.7666], ["Cl", "2i", 0.3401, 0.2755, 0.9717]]}}, "values": {"formation_energy_eV_per_atom": -0.395, "energy_above_hull_meV_per_atom": 484, "cohesive_energy_eV_per_atom": 4.92, "band_gap_eV": 1.5, "gap_is_direct": true, "least_direct_gap_eV": 1.5, "density_g_per_cm3": 2.0, "volume_Å3_per_atom": 13.6, "magnetic_order": "none", "dimensions_of_bonding": 2, "is_polar": false, "nearest_neighbours_Å": {"C–H": 1.08, "O–N": 1.24, "C–O": 1.26, "C–C": 1.37, "C–Cl": 1.73, "K–O": 2.66}, "neighbours": {"K": "7 O (6 at 2.66 to 2.76 and 1 at 3.13 Å) and 1 Cl at 3.25 Å [1 more O at 3.60 Å]", "C1 and C4": "2 C at 1.37 to 1.45 Å (121 to 124° apart) and 1 Cl at 1.73 Å", "C2 and C6": "1 H at 1.08 Å and 2 C at 1.37 to 1.41 Å (C–C–C 119 to 120°)", "C3": "1 O at 1.26 Å and 2 C at 1.45 Å", "C5": "2 C at 1.41 and 1.45 Å and 1 N at 1.41 Å", "O1": "1 C at 1.26 Å and 3 K (1 at 2.71, 1 at 2.74 and 1 at 2.75 Å)", "O2": "1 N at 1.24 Å and 1 K at 2.72 Å", "O3": "1 N at 1.25 Å and 3 K (1 at 2.66, 1 at 2.76 and 1 at 3.13 Å)", "N": "2 O at 1.24 and 1.25 Å (120° apart) and 1 C at 1.41 Å", "H1 and H2": "1 C at 1.08 Å", "Cl1": "1 C at 1.73 Å and 1 K at 3.25 Å", "Cl2": "1 C at 1.73 Å"}, "shortest_distances_of_other_pairs_Å": {"K–C": 3.21, "K–N": 3.47, "K–K": 3.56}, "lowest_mixture_of_other_formulas": [{"formula": "CO2", "space_group": "Pa-3", "share_of_atoms": 0.3, "formation_energy_eV_per_atom": -1.384, "structure_is_from": "the Materials Project"}, {"formula": "C", "share_of_atoms": 0.3}, {"formula": "KHCl2", "space_group": "I4/mcm", "share_of_atoms": 0.178, "formation_energy_eV_per_atom": -1.495, "structure_is_by_analogy": true}, {"formula": "NH4Cl", "space_group": "P-43m", "share_of_atoms": 0.133, "formation_energy_eV_per_atom": -0.706, "structure_is_from": "the Materials Project"}, {"formula": "N2", "space_group": "P4_2/mnm", "share_of_atoms": 0.044, "formation_energy_eV_per_atom": -0.047, "structure_is_from": "the Materials Project"}, {"formula": "KCl", "space_group": "Fm-3m", "share_of_atoms": 0.044, "formation_energy_eV_per_atom": -2.288, "structure_is_from": "the Materials Project"}], "energy_above_that_mixture_meV_per_atom": 484}, "measured": ["Measured at an unlisted temperature: a = 4.258 Å, b = 7.045 Å, c = 14.840 Å, α = 84.84°, β = 84.99° and γ = 81.29° (Vasiliev and Solovyov, Acta Crystallographica C, 1999; COD 2008181). The relaxed volume is 6.6% smaller. In the measured cell, the relaxed fractional coordinates put every atom within 0.24 Å of its measured place."], "notes_on_the_results": {"notes": ["DFT reaches this structure both by itself and after a learned potential has taken the relaxation's first steps. No distortion of lower symmetry was looked for, except any that an order of spins or orbitals brings, so the crystal may be unstable against one.", "Its volume ends 7% smaller than in the measured structure from which it began. The calculation leaves out thermal and zero-point expansion.", "The strongest bonds, judged by their lengths, form layers, and the shortest contact between those is H–H at 2.34 Å. Between atoms other than H it is C–Cl at 3.61 Å.", "The formation energy is relative to bcc K, graphite, O₂ molecules, N₂ molecules, H₂ molecules and Cl₂ molecules.", "No moments survive from a start with parallel spins.", "The band gap is direct, at the zone-boundary point k = (0.5, 0, 0.5). Here k is in the reciprocal axes of the conventional cell."]}, "run_times": {"relaxation_and_ground_state": ["The learned potential PET-MAD, first guess at the structure, which DFT may not use (30 atoms): 16 s on 4 vCPUs (AMD EPYC).", "r²SCAN+rVV10 single point, 2 runs (30 atoms, 24 k-points, spin-polarised): 13 to 14 s each on 16 vCPUs (AMD EPYC).", "r²SCAN+rVV10 relaxation, 5 runs (30 atoms): from 8 s (30 k-points, 2 steps) to 40 s (24 k-points, 16 steps) on 16 vCPUs (AMD EPYC), summing to 1.7 min.", "r²SCAN+rVV10 single point with band energies, 2 runs (30 atoms, 30 k-points): 11 s (bands at 7 k-points) and 13 s (bands at 78 k-points) on 16 vCPUs (AMD EPYC).", "Together these used 41 vCPU-minutes."]}}